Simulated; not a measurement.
{"material": "amorphous HfO₂ on InAs", "family": "amorphous insulators on silicon, germanium and other cubic channels", "design": {"channel": "InAs", "host": "Hf", "guest": null, "share": 0.1, "nitrogen": 0}, "what": "one periodic stack of amorphous HfO₂ and InAs(001), with two interfaces", "formula": "Hf50In48As40O112", "method": "A stack is periodic, with two abrupt interfaces on InAs(001), and has no native oxide, interlayer, hydrogen or fixed charge. Both of the channel's faces end in In. The insulator has just enough extra anions to take the electrons of the faces' cut bonds. The insulator was melted and quenched between the faces by the learned potential PET-MAD, with every mass set to 25 u, under restraints that keep the channel whole, its back bonds free of anions, the anions apart and the film unpolarised. Then r²SCAN relaxed it for up to about eight steps at one k-point, with the channel's inner planes held, and lined up the two sides by the potentials at their atoms. The insulator's edges are medians over 6 cells of the glass alone, which PET-MAD quenched and r²SCAN relaxed. They are from PBE0 with 1/ε∞ of exact exchange, in one snapshot of PET-MAD's zero-point and 300 K vibrations. The channel's edges are HSE06's at r²SCAN's lattice, with the valence edge raised as spin–orbit coupling raises r²SCAN's. The code is our DFT code, but for the channel's lattice and spin–orbit shift and the glass's ε∞, which are VASP's.", "check_against_measurements": {"summary": "This method failed its check, against internal photoemission from one group on 12 channels and photoemission from seven groups on silicon. Between channels, a change in the insulator's conduction edge over the channel's valence edge was 0.68 eV off (root mean square), where 0.5 was allowed and predicting no change gives 0.70. A change of insulator was 0.69 eV off for electrons, against 0.64, and 0.87 for holes, against 0.92. Without silica, both were about twice as far off as predicting no change. Against internal photoemission, the conduction edges of insulators other than silica lay 0.5 eV too low on silicon, on average, and 0.5 eV too high on germanium. Barriers for holes were 0.7 eV too high on average, and Al₂O₃'s and HfO₂'s on silicon 0.9 to 2.3 eV too high. Nine of the alloy channels weren't compared, SiGe among them. The channel's gap, which the barrier for electrons subtracts, is unchecked, as are the density, the permittivity and the bonds.", "properties": {}}, "caveats": ["The potential feels no long-range field, and it sets where the ions near the interface end up, and so the interface's dipole. Melting eight pairs again in r²SCAN moved their mean barriers by up to 0.7 eV, and the standard errors leave that out.", "A stack has a gap if r²SCAN gives it over 0.3 eV at its one k-point. The others are averaged in, and the mean is unsound if they are the majority.", "By our own rule, a cell is partly crystallised if its cations' strongest Bragg peak is over half a perfect crystal's. Glassy ones have 0.15 to 0.4 of it, and some lie between.", "The hybrid's gaps of these glasses can miss those of real films by about 2 eV either way. Silica's is 9.9 eV against a measured 8.9 (Afanas'ev and Stesmans, 2000)."], "this_stack": {"electron_barrier_ev": 3.025, "hole_barrier_ev": 2.971, "r2scan_gap_at_one_k_point_ev": 1.144}, "mean_of_all_stacks": {"electron_barrier_ev": 3.348, "hole_barrier_ev": 2.649, "percent_with_a_gap": 100.0}, "partly_crystallised": false, "strongest_bragg_peak_of_the_cations": 0.219, "mean_atom_of_the_channel_faces": {"bonds_to_insulator_anions": 2.562, "bonds_to_insulator_cations": 0.062, "bonds_along_the_face": 0.0, "share_with_under_four_bonds": 0.062}, "largest_force_left_ev_angstrom": 0.152, "quench_ps": 13.8, "structure_from_learned_potential": {"lattice_angstrom": [[12.219, 0.0, 0.0], [0.0, 12.219, 0.0], [0.0, 0.0, 31.483]], "sites_fractional": [["In", 0.9615, 0.9507, 0.4762], ["In", 0.2994, 0.2249, 0.4982], ["In", 0.9934, 0.4722, 0.4802], ["In", 0.3219, 0.7817, 0.4884], ["In", 0.5254, 0.0382, 0.4849], ["In", 0.7555, 0.2553, 0.4708], ["In", 0.5295, 0.5412, 0.4884], ["In", 0.722, 0.7403, 0.4937], ["As", 0.1407, 0.3562, 0.4406], ["As", 0.3851, 0.1315, 0.4321], ["As", 0.1362, 0.8626, 0.4427], ["As", 0.3785, 0.6255, 0.4353], ["As", 0.6198, 0.3904, 0.4336], ["As", 0.8857, 0.1189, 0.4335], ["As", 0.63, 0.8829, 0.4398], ["As", 0.8761, 0.6309, 0.4415], ["In", 0.0115, 0.2566, 0.3873], ["In", 0.2461, 0.9992, 0.3897], ["In", 0.0012, 0.7461, 0.3898], ["In", 0.2442, 0.4961, 0.3896], ["In", 0.5057, 0.261, 0.3856], ["In", 0.7497, 0.9986, 0.387], ["In", 0.5043, 0.7557, 0.3886], ["In", 0.7576, 0.509, 0.3887], ["As", 0.125, 0.125, 0.3396], ["As", 0.375, 0.375, 0.3396], ["As", 0.125, 0.625, 0.3396], ["As", 0.375, 0.875, 0.3396], ["As", 0.625, 0.125, 0.3396], ["As", 0.875, 0.375, 0.3396], ["As", 0.625, 0.625, 0.3396], ["As", 0.875, 0.875, 0.3396], ["In", 0.0, 0.0, 0.2911], ["In", 0.25, 0.25, 0.2911], ["In", 0.0, 0.5, 0.2911], ["In", 0.25, 0.75, 0.2911], ["In", 0.5, 0.0, 0.2911], ["In", 0.75, 0.25, 0.2911], ["In", 0.5, 0.5, 0.2911], ["In", 0.75, 0.75, 0.2911], ["As", 0.125, 0.375, 0.2426], ["As", 0.375, 0.125, 0.2426], ["As", 0.125, 0.875, 0.2426], ["As", 0.375, 0.625, 0.2426], ["As", 0.625, 0.375, 0.2426], ["As", 0.875, 0.125, 0.2426], ["As", 0.625, 0.875, 0.2426], ["As", 0.875, 0.625, 0.2426], ["In", 0.0, 0.25, 0.1941], ["In", 0.25, 0.0, 0.1941], ["In", 0.0, 0.75, 0.1941], ["In", 0.25, 0.5, 0.1941], ["In", 0.5, 0.25, 0.1941], ["In", 0.75, 0.0, 0.1941], ["In", 0.5, 0.75, 0.1941], ["In", 0.75, 0.5, 0.1941], ["As", 0.125, 0.125, 0.1455], ["As", 0.375, 0.375, 0.1455], ["As", 0.125, 0.625, 0.1455], ["As", 0.375, 0.875, 0.1455], ["As", 0.625, 0.125, 0.1455], ["As", 0.875, 0.375, 0.1455], ["As", 0.625, 0.625, 0.1455], ["As", 0.875, 0.875, 0.1455], ["In", 0.9979, 0.9979, 0.092], ["In", 0.2444, 0.2533, 0.0988], ["In", 0.0056, 0.4983, 0.0977], ["In", 0.2555, 0.7429, 0.0942], ["In", 0.4992, 0.0005, 0.0968], ["In", 0.7551, 0.2426, 0.0968], ["In", 0.4896, 0.5093, 0.0983], ["In", 0.7494, 0.7587, 0.0986], ["As", 0.1414, 0.3841, 0.0464], ["As", 0.362, 0.1243, 0.0518], ["As", 0.1252, 0.8583, 0.0406], ["As", 0.3956, 0.6373, 0.0416], ["As", 0.6128, 0.3698, 0.0573], ["As", 0.8702, 0.1246, 0.0393], ["As", 0.6319, 0.8813, 0.0496], ["As", 0.8882, 0.6389, 0.0532], ["In", 0.9772, 0.2949, 0.0066], ["In", 0.278, 0.9698, 0.0023], ["In", 0.0382, 0.6888, 0.9947], ["In", 0.2941, 0.4876, 0.9952], ["In", 0.4866, 0.2548, 0.0071], ["In", 0.7015, 0.029, 0.9918], ["In", 0.5339, 0.7734, 0.987], ["In", 0.7295, 0.5219, 0.0237], ["O", 0.6903, 0.9435, 0.6552], ["O", 0.1479, 0.9396, 0.7869], ["O", 0.5029, 0.6421, 0.601], ["Hf", 0.2576, 0.4971, 0.5595], ["O", 0.2483, 0.3379, 0.5418], ["O", 0.8023, 0.0278, 0.8991], ["O", 0.657, 0.6971, 0.6587], ["Hf", 0.5149, 0.7749, 0.5637], ["O", 0.2628, 0.0501, 0.8474], ["Hf", 0.5666, 0.7138, 0.7938], ["O", 0.3207, 0.6894, 0.674], ["O", 0.4704, 0.6123, 0.7324], ["O", 0.3309, 0.1738, 0.7347], ["O", 0.6295, 0.2438, 0.872], ["Hf", 0.259, 0.0717, 0.7822], ["Hf", 0.794, 0.1923, 0.8856], ["O", 0.6467, 0.416, 0.9381], ["O", 0.173, 0.3161, 0.7141], ["Hf", 0.0161, 0.9716, 0.7493], ["O", 0.7556, 0.2834, 0.5819], ["O", 0.9132, 0.1258, 0.7496], ["Hf", 0.2903, 0.3247, 0.7584], ["O", 0.9939, 0.6899, 0.9288], ["Hf", 0.2824, 0.5947, 0.7339], ["Hf", 0.6018, 0.2217, 0.5636], ["O", 0.3899, 0.3455, 0.8629], ["O", 0.9619, 0.1606, 0.8661], ["O", 0.1848, 0.6323, 0.5935], ["Hf", 0.5165, 0.3366, 0.9082], ["O", 0.0215, 0.365, 0.8157], ["O", 0.2584, 0.9446, 0.6862], ["O", 0.641, 0.6234, 0.9827], ["O", 0.6753, 0.4909, 0.7246], ["O", 0.2889, 0.2673, 0.6362], ["Hf", 0.2328, 0.4113, 0.659], ["O", 0.8872, 0.9787, 0.5978], ["O", 0.5238, 0.8302, 0.6975], ["O", 0.4879, 0.0655, 0.6892], ["Hf", 0.7916, 0.5477, 0.7699], ["Hf", 0.8973, 0.2766, 0.7897], ["O", 0.8595, 0.344, 0.876], ["O", 0.417, 0.5066, 0.5384], ["Hf", 0.4888, 0.679, 0.6649], ["Hf", 0.1491, 0.6385, 0.9055], ["O", 0.2723, 0.8138, 0.8402], ["O", 0.9249, 0.9643, 0.8032], ["O", 0.0413, 0.3363, 0.6558], ["O", 0.0025, 0.247, 0.5764], ["Hf", 0.3846, 0.5019, 0.8428], ["Hf", 0.7223, 0.5426, 0.6656], ["O", 0.8886, 0.1713, 0.6587], ["O", 0.5663, 0.1246, 0.9745], ["O", 0.4325, 0.1809, 0.9104], ["Hf", 0.149, 0.9759, 0.6446], ["O", 0.5817, 0.123, 0.6151], ["Hf", 0.2661, 0.7611, 0.6142], ["O", 0.6659, 0.5988, 0.8051], ["O", 0.3029, 0.478, 0.7865], ["O", 0.3782, 0.0572, 0.6212], ["Hf", 0.8424, 0.8291, 0.5784], ["O", 0.8629, 0.8633, 0.516], ["O", 0.8474, 0.4319, 0.6663], ["Hf", 0.0376, 0.54, 0.8143], ["Hf", 0.0383, 0.1996, 0.6985], ["O", 0.0341, 0.803, 0.7392], ["O", 0.4952, 0.3106, 0.6037], ["O", 0.3416, 0.7518, 0.5547], ["Hf", 0.8181, 0.3934, 0.9379], ["O", 0.465, 0.334, 0.7662], ["Hf", 0.5165, 0.4405, 0.7208], ["Hf", 0.7553, 0.4487, 0.5484], ["Hf", 0.4407, 0.1999, 0.6453], ["O", 0.4469, 0.1452, 0.5363], ["O", 0.824, 0.9399, 0.7217], ["O", 0.5297, 0.7211, 0.5048], ["O", 0.8844, 0.5976, 0.827], ["O", 0.3735, 0.94, 0.5033], ["O", 0.9896, 0.5961, 0.6543], ["O", 0.3493, 0.4447, 0.706], ["O", 0.3002, 0.5874, 0.8829], ["O", 0.6854, 0.5039, 0.6042], ["O", 0.1239, 0.1012, 0.7406], ["Hf", 0.0241, 0.5711, 0.5876], ["O", 0.6, 0.3849, 0.541], ["Hf", 0.5115, 0.4733, 0.5929], ["O", 0.8554, 0.8411, 0.8711], ["O", 0.453, 0.1435, 0.8088], ["O", 0.631, 0.9113, 0.9454], ["O", 0.6943, 0.5732, 0.5134], ["O", 0.8514, 0.4161, 0.9994], ["O", 0.8032, 0.5509, 0.9162], ["Hf", 0.4938, 0.1671, 0.7423], ["O", 0.5239, 0.4955, 0.8806], ["O", 0.3834, 0.9731, 0.7647], ["O", 0.1622, 0.5802, 0.9662], ["Hf", 0.9867, 0.7442, 0.6815], ["O", 0.779, 0.2331, 0.9446], ["O", 0.3463, 0.4813, 0.6159], ["O", 0.8496, 0.3812, 0.5009], ["O", 0.1772, 0.2577, 0.8967], ["O", 0.5575, 0.7995, 0.8476], ["O", 0.0073, 0.9861, 0.6822], ["O", 0.1569, 0.5312, 0.697], ["O", 0.5125, 0.9415, 0.5711], ["O", 0.9593, 0.5313, 0.7541], ["O", 0.0974, 0.5322, 0.5301], ["O", 0.6542, 0.1515, 0.5088], ["O", 0.1113, 0.8033, 0.6464], ["Hf", 0.4038, 0.7468, 0.8776], ["O", 0.0824, 0.4919, 0.8757], ["O", 0.2389, 0.773, 0.9183], ["Hf", 0.3712, 0.8724, 0.7189], ["Hf", 0.7179, 0.8094, 0.7001], ["Hf", 0.6305, 0.5858, 0.9211], ["Hf", 0.2357, 0.9283, 0.8926], ["Hf", 0.7798, 0.0292, 0.7746], ["O", 0.432, 0.8218, 0.6279], ["O", 0.938, 0.7008, 0.5749], ["Hf", 0.8722, 0.68, 0.8841], ["O", 0.7103, 0.7202, 0.8965], ["O", 0.5221, 0.2817, 0.6932], ["O", 0.8141, 0.6596, 0.7113], ["O", 0.4176, 0.3734, 0.9635], ["O", 0.5437, 0.5081, 0.6612], ["Hf", 0.9947, 0.461, 0.6978], ["O", 0.241, 0.2338, 0.8072], ["O", 0.7787, 0.1675, 0.8167], ["Hf", 0.5308, 0.9701, 0.6377], ["O", 0.1217, 0.1354, 0.6403], ["O", 0.69, 0.7862, 0.5632], ["O", 0.9033, 0.4579, 0.5825], ["Hf", 0.1578, 0.2446, 0.5892], ["O", 0.8628, 0.8188, 0.6525], ["O", 0.4945, 0.6924, 0.9274], ["O", 0.2259, 0.9169, 0.592], ["O", 0.2857, 0.0317, 0.9393], ["O", 0.1475, 0.4251, 0.6021], ["Hf", 0.3486, 0.0154, 0.5603], ["O", 0.6355, 0.1033, 0.7623], ["O", 0.6979, 0.969, 0.8237], ["Hf", 0.1631, 0.7753, 0.7974], ["O", 0.5745, 0.024, 0.8823], ["Hf", 0.3049, 0.2015, 0.8693], ["O", 0.1535, 0.6156, 0.7769], ["Hf", 0.4719, 0.021, 0.9339], ["Hf", 0.8946, 0.3055, 0.6164], ["Hf", 0.0359, 0.3238, 0.8821], ["O", 0.0738, 0.6947, 0.8458], ["Hf", 0.6852, 0.8876, 0.8825], ["O", 0.2901, 0.759, 0.7526], ["Hf", 0.941, 0.9874, 0.8665], ["O", 0.9602, 0.319, 0.7319], ["O", 0.0739, 0.9401, 0.8928], ["Hf", 0.5983, 0.1151, 0.8317], ["O", 0.4072, 0.9014, 0.8954], ["O", 0.9871, 0.3402, 0.9422], ["Hf", 0.8508, 0.0084, 0.6567], ["O", 0.223, 0.126, 0.5495], ["O", 0.6681, 0.8031, 0.759], ["O", 0.4316, 0.9144, 0.9837], ["O", 0.4282, 0.6509, 0.8211], ["O", 0.7929, 0.3922, 0.7842]]}, "structure_after_r2scan": {"lattice_angstrom": [[12.219, 0.0, 0.0], [0.0, 12.219, 0.0], [0.0, 0.0, 31.483]], "sites_fractional": [["In", 0.9683, 0.9468, 0.4789], ["In", 0.3068, 0.2018, 0.503], ["In", 0.9907, 0.4625, 0.4805], ["In", 0.3441, 0.7674, 0.4929], ["In", 0.5216, 0.0298, 0.4851], ["In", 0.7551, 0.2468, 0.4712], ["In", 0.5264, 0.5295, 0.4896], ["In", 0.7386, 0.7312, 0.4944], ["As", 0.1395, 0.3483, 0.4414], ["As", 0.3838, 0.1266, 0.432], ["As", 0.1397, 0.8557, 0.4446], ["As", 0.3784, 0.6163, 0.4356], ["As", 0.621, 0.3836, 0.4342], ["As", 0.8868, 0.1118, 0.4345], ["As", 0.6307, 0.8722, 0.443], ["As", 0.8806, 0.625, 0.4414], ["In", 0.008, 0.2535, 0.3876], ["In", 0.2425, 0.9951, 0.3908], ["In", 0.0031, 0.7491, 0.3904], ["In", 0.2382, 0.4898, 0.3899], ["In", 0.5031, 0.2578, 0.386], ["In", 0.7465, 0.9938, 0.3885], ["In", 0.5022, 0.7522, 0.3893], ["In", 0.7553, 0.506, 0.3891], ["As", 0.125, 0.125, 0.3396], ["As", 0.375, 0.375, 0.3396], ["As", 0.125, 0.625, 0.3396], ["As", 0.375, 0.875, 0.3396], ["As", 0.625, 0.125, 0.3396], ["As", 0.875, 0.375, 0.3396], ["As", 0.625, 0.625, 0.3396], ["As", 0.875, 0.875, 0.3396], ["In", 0.0, 0.0, 0.2911], ["In", 0.25, 0.25, 0.2911], ["In", 0.0, 0.5, 0.2911], ["In", 0.25, 0.75, 0.2911], ["In", 0.5, 0.0, 0.2911], ["In", 0.75, 0.25, 0.2911], ["In", 0.5, 0.5, 0.2911], ["In", 0.75, 0.75, 0.2911], ["As", 0.125, 0.375, 0.2426], ["As", 0.375, 0.125, 0.2426], ["As", 0.125, 0.875, 0.2426], ["As", 0.375, 0.625, 0.2426], ["As", 0.625, 0.375, 0.2426], ["As", 0.875, 0.125, 0.2426], ["As", 0.625, 0.875, 0.2426], ["As", 0.875, 0.625, 0.2426], ["In", 0.0, 0.25, 0.1941], ["In", 0.25, 0.0, 0.1941], ["In", 0.0, 0.75, 0.1941], ["In", 0.25, 0.5, 0.1941], ["In", 0.5, 0.25, 0.1941], ["In", 0.75, 0.0, 0.1941], ["In", 0.5, 0.75, 0.1941], ["In", 0.75, 0.5, 0.1941], ["As", 0.125, 0.125, 0.1455], ["As", 0.375, 0.375, 0.1455], ["As", 0.125, 0.625, 0.1455], ["As", 0.375, 0.875, 0.1455], ["As", 0.625, 0.125, 0.1455], ["As", 0.875, 0.375, 0.1455], ["As", 0.625, 0.625, 0.1455], ["As", 0.875, 0.875, 0.1455], ["In", 0.9941, 0.9991, 0.0921], ["In", 0.2443, 0.2534, 0.0987], ["In", 0.0019, 0.5021, 0.0969], ["In", 0.2535, 0.7431, 0.0937], ["In", 0.505, 0.9954, 0.0949], ["In", 0.7532, 0.2434, 0.0958], ["In", 0.4879, 0.5095, 0.0976], ["In", 0.7439, 0.7654, 0.0967], ["As", 0.1368, 0.3831, 0.0468], ["As", 0.3599, 0.1199, 0.0529], ["As", 0.1143, 0.8535, 0.042], ["As", 0.3902, 0.6356, 0.0407], ["As", 0.609, 0.3689, 0.0562], ["As", 0.8661, 0.1212, 0.0387], ["As", 0.6419, 0.8928, 0.0439], ["As", 0.8883, 0.6446, 0.0515], ["In", 0.9724, 0.2926, 0.0076], ["In", 0.2661, 0.9667, 0.0054], ["In", 0.0379, 0.688, 0.9903], ["In", 0.2843, 0.4833, 0.9952], ["In", 0.4819, 0.249, 0.0073], ["In", 0.7116, 0.0521, 0.9748], ["In", 0.5285, 0.7721, 0.9876], ["In", 0.727, 0.5264, 0.0248], ["O", 0.6843, 0.9268, 0.6595], ["O", 0.1337, 0.9204, 0.79], ["O", 0.4832, 0.6316, 0.6059], ["Hf", 0.2482, 0.4786, 0.5602], ["O", 0.2427, 0.3185, 0.5434], ["O", 0.7861, 0.0274, 0.909], ["O", 0.6422, 0.6787, 0.6641], ["Hf", 0.5266, 0.7578, 0.569], ["O", 0.2474, 0.0342, 0.8498], ["Hf", 0.544, 0.7214, 0.7854], ["O", 0.3091, 0.6711, 0.6749], ["O", 0.4487, 0.5731, 0.7323], ["O", 0.3134, 0.1548, 0.7347], ["O", 0.6043, 0.2284, 0.8725], ["Hf", 0.2457, 0.0524, 0.7847], ["Hf", 0.7702, 0.1865, 0.8831], ["O", 0.6254, 0.4024, 0.9389], ["O", 0.1555, 0.2967, 0.7146], ["Hf", 0.9996, 0.9542, 0.7541], ["O", 0.7468, 0.2749, 0.5806], ["O", 0.885, 0.096, 0.7536], ["Hf", 0.2767, 0.3039, 0.7585], ["O", 0.9735, 0.6683, 0.9277], ["Hf", 0.2682, 0.572, 0.7354], ["Hf", 0.5927, 0.214, 0.5624], ["O", 0.3633, 0.337, 0.8649], ["O", 0.9312, 0.1525, 0.8591], ["O", 0.1838, 0.6233, 0.5931], ["Hf", 0.4933, 0.3238, 0.9083], ["O", 0.9975, 0.3481, 0.8159], ["O", 0.2323, 0.8915, 0.6706], ["O", 0.6299, 0.6185, 0.9823], ["O", 0.6639, 0.4666, 0.7239], ["O", 0.2749, 0.2476, 0.6359], ["Hf", 0.2204, 0.3917, 0.6593], ["O", 0.9313, 0.948, 0.6088], ["O", 0.5053, 0.7727, 0.7218], ["O", 0.4735, 0.0441, 0.6875], ["Hf", 0.7767, 0.5242, 0.7708], ["Hf", 0.8783, 0.2468, 0.79], ["O", 0.8353, 0.335, 0.8794], ["O", 0.406, 0.5016, 0.5393], ["Hf", 0.4778, 0.6523, 0.672], ["Hf", 0.1313, 0.6285, 0.9036], ["O", 0.2499, 0.792, 0.8449], ["O", 0.905, 0.9373, 0.8068], ["O", 0.0305, 0.3126, 0.6553], ["O", 0.9937, 0.227, 0.5757], ["Hf", 0.3701, 0.4929, 0.8428], ["Hf", 0.7112, 0.5227, 0.6661], ["O", 0.8747, 0.1512, 0.6573], ["O", 0.5516, 0.1166, 0.9723], ["O", 0.4092, 0.169, 0.9109], ["Hf", 0.1006, 0.9493, 0.6358], ["O", 0.5798, 0.1164, 0.6146], ["Hf", 0.2504, 0.7541, 0.6195], ["O", 0.6509, 0.6107, 0.7918], ["O", 0.2928, 0.4577, 0.7865], ["O", 0.376, 0.0401, 0.6176], ["Hf", 0.8524, 0.8107, 0.5815], ["O", 0.8698, 0.8604, 0.5207], ["O", 0.8353, 0.4101, 0.667], ["Hf", 0.0186, 0.5212, 0.8144], ["Hf", 0.0326, 0.1738, 0.698], ["O", 0.0241, 0.7845, 0.7406], ["O", 0.4819, 0.2983, 0.6021], ["O", 0.3474, 0.7826, 0.5647], ["Hf", 0.7955, 0.38, 0.9414], ["O", 0.4537, 0.307, 0.7664], ["Hf", 0.5046, 0.4119, 0.7211], ["Hf", 0.7492, 0.4404, 0.5493], ["Hf", 0.4281, 0.1847, 0.6426], ["O", 0.4457, 0.1277, 0.5373], ["O", 0.8286, 0.9133, 0.7216], ["O", 0.5141, 0.7118, 0.5106], ["O", 0.8632, 0.5759, 0.8275], ["O", 0.3723, 0.9334, 0.5007], ["O", 0.9764, 0.5691, 0.6557], ["O", 0.3357, 0.4153, 0.7058], ["O", 0.287, 0.5864, 0.8814], ["O", 0.6743, 0.4968, 0.6043], ["O", 0.1048, 0.0889, 0.7474], ["Hf", 0.0203, 0.5522, 0.5902], ["O", 0.5907, 0.3797, 0.541], ["Hf", 0.4993, 0.4622, 0.5938], ["O", 0.8327, 0.8287, 0.8806], ["O", 0.4305, 0.1145, 0.8072], ["O", 0.6115, 0.8966, 0.9446], ["O", 0.6893, 0.5695, 0.5149], ["O", 0.8381, 0.407, 0.0012], ["O", 0.7846, 0.5384, 0.9191], ["Hf", 0.4755, 0.1395, 0.7415], ["O", 0.508, 0.4811, 0.8796], ["O", 0.3549, 0.9531, 0.7565], ["O", 0.151, 0.5672, 0.9643], ["Hf", 0.9693, 0.7139, 0.6854], ["O", 0.7541, 0.2179, 0.946], ["O", 0.3351, 0.4614, 0.6167], ["O", 0.8438, 0.3772, 0.5012], ["O", 0.1494, 0.2385, 0.8971], ["O", 0.5348, 0.8013, 0.8425], ["O", 0.0006, 0.9874, 0.6884], ["O", 0.1439, 0.5095, 0.6981], ["O", 0.5128, 0.9215, 0.573], ["O", 0.9434, 0.5109, 0.7533], ["O", 0.0917, 0.5165, 0.5318], ["O", 0.6506, 0.1454, 0.5082], ["O", 0.078, 0.7743, 0.6439], ["Hf", 0.3978, 0.738, 0.874], ["O", 0.0674, 0.4751, 0.875], ["O", 0.1833, 0.7703, 0.9263], ["Hf", 0.3501, 0.8482, 0.7108], ["Hf", 0.7139, 0.7903, 0.7037], ["Hf", 0.6115, 0.5714, 0.9217], ["Hf", 0.2118, 0.9139, 0.896], ["Hf", 0.755, 0.9891, 0.7759], ["O", 0.4405, 0.8197, 0.6469], ["O", 0.9271, 0.6755, 0.5727], ["Hf", 0.8509, 0.6623, 0.884], ["O", 0.6849, 0.6952, 0.8882], ["O", 0.5069, 0.2563, 0.6922], ["O", 0.8045, 0.6449, 0.7139], ["O", 0.4036, 0.3634, 0.964], ["O", 0.5343, 0.4852, 0.6615], ["Hf", 0.983, 0.4306, 0.6994], ["O", 0.2271, 0.2178, 0.8082], ["O", 0.747, 0.1532, 0.817], ["Hf", 0.5316, 0.9651, 0.6358], ["O", 0.1127, 0.1118, 0.6388], ["O", 0.6976, 0.7737, 0.5667], ["O", 0.8965, 0.4425, 0.5837], ["Hf", 0.1497, 0.2209, 0.5885], ["O", 0.8499, 0.7938, 0.6542], ["O", 0.4814, 0.6837, 0.9254], ["O", 0.1942, 0.9012, 0.5873], ["O", 0.2658, 0.0195, 0.9413], ["O", 0.1348, 0.4115, 0.6029], ["Hf", 0.3348, 0.9763, 0.5615], ["O", 0.613, 0.0695, 0.764], ["O", 0.6936, 0.9606, 0.8329], ["Hf", 0.1491, 0.7562, 0.7972], ["O", 0.5489, 0.0073, 0.8826], ["Hf", 0.2806, 0.1889, 0.8705], ["O", 0.1403, 0.5929, 0.7788], ["Hf", 0.451, 0.0104, 0.9352], ["Hf", 0.8863, 0.2879, 0.6158], ["Hf", 0.0136, 0.3126, 0.882], ["O", 0.0512, 0.6782, 0.8445], ["Hf", 0.659, 0.866, 0.8839], ["O", 0.2732, 0.7392, 0.7515], ["Hf", 0.912, 0.9745, 0.8693], ["O", 0.9447, 0.2876, 0.7317], ["O", 0.0508, 0.9451, 0.8927], ["Hf", 0.5771, 0.0973, 0.8323], ["O", 0.3827, 0.8834, 0.8992], ["O", 0.966, 0.3266, 0.9426], ["Hf", 0.8462, 0.9904, 0.662], ["O", 0.2194, 0.1033, 0.5501], ["O", 0.675, 0.8304, 0.7638], ["O", 0.4171, 0.9072, 0.9861], ["O", 0.4235, 0.6378, 0.8182], ["O", 0.777, 0.3694, 0.7857]]}, "definitions": "The barrier for holes is the channel's valence edge less the insulator's, and that for electrons is the insulator's conduction edge less the channel's. By our own rule, the glass's valence edge passes over one filled level for every 20 anions, which in oxides usually puts it 0.2 to 0.7 eV under the highest, and with nitrogen can put it further. Its conduction edge passes over up to as many empty levels that are spread over fewer than ten atoms.", "run_times": ["r²SCAN and HSE06 on the channel's crystal in our DFT code (8 atoms): 52 s on 16 vCPUs (AMD EPYC).", "melt, quench and vibrations of the glass with PET-MAD, 6 runs (99 atoms): 858 to 1,550 s each on 4 vCPUs (AMD EPYC, Intel Xeon).", "r²SCAN relaxation of the glass in our DFT code, 6 runs (99 atoms): 121 to 575 s each on 16 vCPUs (AMD EPYC, Intel Xeon).", "levels of the glass in our DFT code, once with HSE06 and twice with dielectric-dependent PBE0, 6 runs (99 atoms): 457 to 883 s each on 16 vCPUs (AMD EPYC, Intel Xeon).", "melt and quench of the insulator on the channel with PET-MAD, 10 runs (250 atoms): 777 to 1,558 s each on 16 vCPUs (AMD EPYC, Intel Xeon).", "r²SCAN relaxation of the stack in our DFT code, 10 runs (250 atoms): 407 to 1,021 s each on 16 vCPUs (AMD EPYC, Intel Xeon)."]}